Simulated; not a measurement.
{"formula": "FeCo5Al4", "space_group": "P4/mmm", "property": "Bader charges", "method": {"name": "r²SCAN, with Bader's analysis of the density", "program": "our DFT code", "known_error": "In our tests on over 100 crystals, our DFT code's and VASP's mean charges of an element differed by 0.01 e in the median, and by about 0.3 e at most, in perchlorates, where our DFT code's match a calculation with all the electrons."}, "notes": ["Sites are numbered by element in the order of the structure's list, and are given only where an element's atoms differ by 0.05 e or more.", "A Bader charge is not an oxidation state: in a salt it's usually smaller, and in an alloy it also counts how the atoms share the space.", "Our own script averages the atoms' charges, and gives any maximum of the density on a bond between two like atoms of a non-metal or metalloid to those atoms.", "Electrons between the atoms, as in an electride, count as an atom's unless the density has a maximum there.", "The remaining notes are on the crystal's structure and ground state.", "r²SCAN puts the magnetic metals Cr, Fe and Co too low in energy beside many of their compounds, so one that has been made can seem unstable, most of all where that element is among its competing phases.", "r²SCAN can give a metal moments that are too large, or that the real one lacks, and can choose the wrong order."], "structure": {"cell": {"a": 2.829, "c": 14.227}, "sites": [["Fe", "1a", 0, 0, 0], ["Co", "1d", 0.5, 0.5, 0.5], ["Co", "2h", 0.5, 0.5, 0.0969], ["Co", "2h", 0.5, 0.5, 0.301], ["Al", "2g", 0, 0, 0.1998], ["Al", "2g", 0, 0, 0.4007]], "relaxed_in": "r²SCAN", "starting_structure": "a calculated one from the Alexandria database"}, "values": {"mean_charges_e": {"Fe": 0.3, "Co": -1.66, "Al": 1.99}, "charges_of_unlike_sites_e": {"Co1": -2.05, "Co2": -1.05, "Co3": -2.06, "Al1": 1.95, "Al2": 2.04}, "mean_basin_volumes_Å3": {"Fe": 10.6, "Co": 16.6, "Al": 5.1}}, "ground_state": {"method": "r²SCAN", "program": "our DFT code", "energy_above_hull_meV_per_atom": 16, "magnetic_order": "ferromagnetic"}, "run_times": {"this_property": ["Our DFT code, r²SCAN single point with Bader charges (10 atoms, 864 k-points, spin-polarised): 18 s on 16 vCPUs (AMD EPYC)."]}}